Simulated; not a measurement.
{"formula": "CaYAgTe2Se", "space_group": "Cmcm", "property": "Bader charges", "method": {"name": "r²SCAN+rVV10, with Bader's analysis of the density", "program": "our DFT code", "known_error": "In our tests on over 100 crystals, our DFT code's and VASP's mean charges of an element differed by 0.01 e in the median, and by about 0.3 e at most, in perchlorates, where our DFT code's match a calculation with all the electrons."}, "notes": ["A Bader charge is not an oxidation state: in a salt it's usually smaller, and in an alloy it also counts how the atoms share the space.", "Our own script averages the atoms' charges, and gives any maximum of the density on a bond between two like atoms of a non-metal or metalloid to those atoms.", "The values leave out spin–orbit coupling.", "The remaining notes are on the crystal's structure and ground state.", "r²SCAN+rVV10 puts Cu's and Ag's filled d levels too high, so such a compound's gap is typically 0.6 to 1.1 eV too narrow, and can close.", "With spin–orbit coupling a gap in r²SCAN+rVV10 is usually too narrow, so it needn't be nearer the real one than the gap without."], "values": {"mean_charges_e": {"Ag": 0.03, "Ca": 1.52, "Y": 1.88, "Te": -1.13, "Se": -1.18}, "mean_basin_volumes_Å3": {"Ag": 21.1, "Ca": 15.2, "Y": 15.8, "Te": 40.3, "Se": 30.7}}, "structure": {"cell": {"a": 4.286, "b": 14.223, "c": 10.714}, "sites": [["Ag", "4c", 0, 0.4799, 0.25], ["Ca", "4c", 0, 0.7391, 0.25], ["Y", "4a", 0, 0, 0], ["Te", "8f", 0, 0.3504, 0.0591], ["Se", "4c", 0, 0.0901, 0.25]], "relaxed_in": "r²SCAN+rVV10", "starting_structure": "a calculated one from the Open Quantum Materials Database"}, "ground_state": {"method": "r²SCAN+rVV10", "program": "our DFT code", "energy_above_hull_meV_per_atom": 60, "magnetic_order": "none"}, "run_times": {"this_property": ["Our DFT code, r²SCAN+rVV10 single point with Bader charges (12 atoms, 144 k-points): 35 s on 4 vCPUs (AMD EPYC)."]}}